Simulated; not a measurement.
{"about": "The threshold displacement energy is the least kinetic energy that one atom of a crystal has to be given for a defect to be left behind. It decides which ions and electrons damage the crystal in plasma etching, ion implantation and electron microscopy, and it depends strongly on the direction of the kick.", "case": "N on a threefold axis, bonded to 3 Si, in Si3N4 (β-Si₃N₄ structure), kicked in one direction (random direction 2, along [−0.17 −0.01 0.19 −1], 70° from pointing at a bonded neighbour)", "series": ["Displacing N on a threefold axis, bonded to 3 Si, in Si3N4 (β-Si₃N₄ structure), as the kick's direction (indexed in hexagonal axes) changes", "Displacing an atom X on a threefold axis, bonded to 3 A, in crystals A3X4 of the β-Si₃N₄ structure, with the kick's direction fixed (random direction 2, along [−0.17 −0.01 0.19 −1], 70° from pointing at a bonded neighbour), as the crystal changes"], "method": "Born–Oppenheimer molecular dynamics in r²SCAN, in VASP (plane waves to 400 eV, the PAW files Si_GW, N_GW_new, the Γ point alone, no spin, and Gaussian smearing of 0.1 eV), in a cell of 182 atoms at the lattice constants of r²SCAN. One atom of the relaxed crystal is given the kick, and our own velocity Verlet integrator moves the atoms on VASP's forces. Friction on the half of the atoms that lie farthest from the kick stands in for the rest of the crystal. A trajectory ends once every atom is back on a site of its own element, though not necessarily its first one, or once the damage has stopped changing. What is left is then relaxed, and counts as damage if an atom is still out of place and the cell lies over 0.5 eV above the perfect one. The kick is raised in strides of 20%, or more while no atom gets far, and the first stride that leaves damage is halved. Where an atom first went over 1.8 bonds and came back, at under two thirds of the threshold, the kicks 9.5% on either side are tried too.", "limits": "The nuclei are classical and start at rest, with no thermal or zero-point motion, which would blur the threshold. The electrons stay in their lowest state without spin, so excited states and doping play no part. The cell as a whole is neutral, though a vacancy and an interstitial in it can take opposite charges. Damage counts as lasting if it's still there at the end, however small the barrier to its healing, so much of it may not survive at room temperature. A stronger kick doesn't always leave more damage, and a narrow window of damage can be missed between the kicks that were tried, or below them.", "tests_of_the_method": "The cell's size, the friction and the rules for ending a trajectory were tested without DFT, on 180 thresholds in eight classical models of Si, diamond, SiC, GaN, CdTe, quartz and MgO, against longer runs in cells of about 4,000 atoms with no friction, and with the damage relaxed in both. Of the thresholds for any damage, 60% were the same and 86% within 20%, but 8% differed by over a factor of 1.5, and those for a vacancy and an interstitial did about as well. In the same models a search in steps of 9.5% found a lower window of damage in a tenth of the cases, a median 30% lower. The PAW files' errors at short range are from two free atoms' energy in r²SCAN, in VASP at 400 eV, less that with all electrons, in PySCF. Of 24 relaxed vacancy–interstitial pairs that were drawn at random (in Al2O3, AlN, GaAs, Ge, MgO, Si3N4, SiC, SiGe, SiO2), and run for 0.5 ps at about 250 K, 24 lasted. ", "lab_check": "In crystals of this sort these thresholds haven't been checked against measurements. In oxides, the same method's least thresholds for O came out 60% and 72% under two measured ones.", "crystal_in_r²SCAN": {"name": "Si3N4 (β-Si₃N₄ structure)", "axes_in_which_directions_are_indexed_Å": {"a": [7.602, 0.0, 0.0], "b": [-3.801, 6.584, 0.0], "c": [0.0, 0.0, 2.905]}, "volume_per_atom_Å³": 10.39, "masses_Da": {"Si": 28.08, "N": 14.01}, "shortest_distance_between_the_supercell's_images_Å": 13.2, "the_struck_atom's_bonds_Å": {"Si": [1.73, 1.73, 1.73]}, "the_struck_atom's_Bader_charge": -2.31, "mean_Bader_charges": {"Si": 3.08, "N": -2.31}}, "direction": {"name": "random direction 2, along [−0.17 −0.01 0.19 −1], 70° from pointing at a bonded neighbour", "unit_vector": [-0.528, -0.356, -0.771], "atoms_near_its_line": [{"element": "Si", "ahead_Å": 0.5, "aside_Å": 1.66}, {"element": "Si", "ahead_Å": 0.6, "aside_Å": 1.62}, {"element": "N", "ahead_Å": 2.32, "aside_Å": 1.63}, {"element": "N", "ahead_Å": 3.83, "aside_Å": 1.24}]}, "threshold_displacement_energy_in_r²SCAN": {"for_any_lasting_damage": {"eV": 15.0, "between_eV": [14.3, 15.7]}, "for_a_vacancy_and_an_interstitial": {"eV": 15.0, "between_eV": [14.3, 15.7]}, "about": "Each is the middle of the two kicks that it lies between. The second needs an empty site: one that is left over when as many sites as possible are each given an atom of their own, within 0.8 of their shortest bond, or 0.65 for an atom of another element that has a nearer site. The second is usually sought up to three times the first, or 153 eV. The first also counts switched bonds and swapped atoms, if they cost over 0.5 eV. Either counts damage among any of the crystal's elements, and not only the struck one."}, "kicks_tried_in_r²SCAN": [{"kick_eV": 11.9, "outcome": "no damage: the crystal healed", "farthest_move_of_the_struck_atom_Å": 1.5, "most_kinetic_energy_of_another_atom_eV": 0.9, "fs": 66, "steps": 37, "drift_in_energy_as_percent_of_the_kick": 1.0}, {"kick_eV": 14.3, "outcome": "no damage: the crystal healed", "farthest_move_of_the_struck_atom_Å": 1.78, "most_kinetic_energy_of_another_atom_eV": 1.3, "fs": 77, "steps": 41, "drift_in_energy_as_percent_of_the_kick": 0.7}, {"kick_eV": 15.7, "outcome": "damage (empty sites: 1 N; atoms between sites or sharing one: 1 N; atoms that are shifted, but keep their neighbours: 1 Si)", "farthest_move_of_the_struck_atom_Å": 2.88, "most_kinetic_energy_of_another_atom_eV": 1.7, "stored_energy_eV": 8.39, "fs": 263, "steps": 93, "drift_in_energy_as_percent_of_the_kick": 1.5}, {"kick_eV": 17.2, "outcome": "damage (empty sites: 1 N; atoms between sites or sharing one: 1 N)", "farthest_move_of_the_struck_atom_Å": 3.13, "most_kinetic_energy_of_another_atom_eV": 1.3, "stored_energy_eV": 8.5, "fs": 268, "steps": 95, "drift_in_energy_as_percent_of_the_kick": 1.3}], "course_of_the_weakest_damaging_kick_in_r²SCAN": {"kick_eV": 15.7, "columns": ["fs", "the struck atom's distance from its site, Å", "its kinetic energy, eV", "the cell's potential energy, eV"], "rows": [[2.29, 0.33, 14.69, 1.02], [3.83, 0.55, 13.35, 2.35], [5.4, 0.75, 11.77, 3.87], [7.89, 1.05, 9.01, 6.45], [11.66, 1.42, 4.82, 10.1], [18.05, 1.8, 1.54, 12.2], [26.3, 2.02, 0.54, 12.33], [38.69, 1.99, 0.32, 13.4], [59.15, 2.0, 0.6, 12.05], [87.85, 2.12, 0.05, 12.12], [129.96, 2.43, 0.38, 11.49], [196.62, 2.79, 0.02, 11.21]], "highest_potential_energy": {"eV": 13.4, "as_percent_of_the_kick": 85, "fs": 38.7, "the_struck_atom's_distance_from_its_site_Å": 1.99}, "most_kinetic_energy_of_another_atom": {"element": "Si", "eV": 1.75, "fs": 46.9}, "closest_approaches_Å": {"N–N": 1.54, "N–Si": 1.48, "Si–Si": 2.38}, "error_of_the_PAW_files_for_two_free_atoms_that_close_as_percent_of_the_kick": {"N–N": 0.2, "N–Si": 0.2}}, "what_it_leaves_in_r²SCAN": {"kick_eV": 15.7, "the_struck_atom_ends": "on another site of its own element, 2.8 Å from its start", "empty_sites": [{"element": "N", "from_the_struck_atom's_site_Å": 0.0}], "atoms_out_of_place": 2, "those_atoms": [{"atom": "another N (number 10)", "moved_Å": 1.57, "nearest_site": "N", "from_that_site_Å": 1.57, "from_the_nearest_empty_site_or_its_periodic_image_Å": 3.96, "neighbours_Å": [["Si", 1.7], ["N", 1.7], ["Si", 1.84]]}, {"atom": "another Si (number 0)", "moved_Å": 0.88, "nearest_site": "Si", "from_that_site_Å": 0.88, "from_the_nearest_empty_site_or_its_periodic_image_Å": 2.61, "neighbours_Å": [["N", 1.68], ["N", 1.69], ["N", 1.7], ["N", 1.77], ["Si", 2.71]], "note": "It keeps the neighbours that it started with."}], "atoms_that_took_a_like_atom's_site": 1, "stored_energy_eV": 8.39, "stored_as_percent_of_the_kick": 53}, "energies_by_method": {"about": "Single points in VASP, without spin, on the r²SCAN structures from the kick of 15.7 eV, each less the perfect cell's energy in the same method. They show how far the methods agree on the energies behind the threshold, and aren't thresholds themselves.", "potential_energy_of_its_highest_frame": {"r²SCAN": {"eV": 13.4}, "PBEsol": {"eV": 12.22, "percent_over_r²SCAN": -8.8}, "RPBE": {"eV": 12.3, "percent_over_r²SCAN": -8.2}, "HSE06": {"eV": 13.63, "percent_over_r²SCAN": 1.7}, "with_other_settings": {"r²SCAN on four k-points": {"eV": 13.39, "percent_over_r²SCAN": 0.0}}, "the_methods_agree_on_its_sign": true}, "energy_stored_in_the_relaxed_damage": {"r²SCAN": {"eV": 8.39}, "PBEsol": {"eV": 7.79, "percent_over_r²SCAN": -7.2}, "RPBE": {"eV": 7.76, "percent_over_r²SCAN": -7.6}, "HSE06": {"eV": 8.42, "percent_over_r²SCAN": 0.3}, "with_other_settings": {"r²SCAN on four k-points": {"eV": 8.4, "percent_over_r²SCAN": 0.0}}, "the_methods_agree_on_its_sign": true}, "spin": "In r²SCAN, a start from parallel moments on the atoms around the damage finds no lower state with spin."}, "projectiles_from_r²SCAN's_threshold_for_any_damage": {"about": "The least energy with which each could hand a free atom of this element 15.0 eV, in one head-on collision. These aren't a real ion's thresholds: it loses energy on its way in and pushes on several atoms at once, but in a compound can hand on more by way of another element's atom.", "ions_eV": {"H": 59.9, "He": 21.7, "B": 15.3, "F": 15.4, "Ar": 19.5, "As": 28.3, "Xe": 43.1}, "electron_keV": 88.1}, "structures": {"about": "Lengths are in Å, positions are Cartesian, and atoms are counted from 0.", "primitive_cell": {"symbols": ["Si", "Si", "Si", "Si", "Si", "Si", "N", "N", "N", "N", "N", "N", "N", "N"], "cell": [[7.6021, 0.0, 0.0], [-3.8011, 6.5836, 0.0], [0.0, 0.0, 2.9051]], "positions": [[-1.592, 5.0628, 2.1788], [5.3931, 1.5208, 0.7263], [3.5885, 3.9102, 0.7263], [0.2125, 2.6735, 2.1788], [1.3795, 5.431, 2.1788], [2.4215, 1.1527, 0.7263], [0.0, 4.3891, 2.1788], [3.8011, 2.1945, 0.7263], [2.3935, 0.2036, 2.1788], [1.4075, 6.38, 0.7263], [-2.428, 4.6126, 0.7263], [6.229, 1.9711, 2.1788], [2.7806, 4.409, 2.1788], [1.0204, 2.1746, 0.7263]]}, "struck_atom_of_the_primitive_cell": 6, "supercell_in_primitive_vectors": [[2, 1, 0], [1, -1, 1], [1, 0, -4]], "struck_atom_of_the_supercell": {"number": 6, "starts_at": [0.0, 4.389, 2.179]}, "supercell_after_the_kick_of_15.7_eV": {"symbols": ["Si", "Si", "Si", "Si", "Si", "Si", "N", "N", "N", "N", "N", "N", "N", "N", "Si", "Si", "Si", "Si", "Si", "Si", "N", "N", "N", "N", "N", "N", "N", "N", "Si", "Si", "Si", "Si", "Si", "Si", "N", "N", "N", "N", "N", "N", "N", "N", "Si", "Si", "Si", "Si", "Si", "Si", "N", "N", "N", "N", "N", "N", "N", "N", "Si", "Si", "Si", "Si", "Si", "Si", "N", "N", "N", "N", "N", "N", "N", "N", "Si", "Si", "Si", "Si", "Si", "Si", "N", "N", "N", "N", "N", "N", "N", "N", "Si", "Si", "Si", "Si", "Si", "Si", "N", "N", "N", "N", "N", "N", "N", "N", "Si", "Si", "Si", "Si", "Si", "Si", "N", "N", "N", "N", "N", "N", "N", "N", "Si", "Si", "Si", "Si", "Si", "Si", "N", "N", "N", "N", "N", "N", "N", "N", "Si", "Si", "Si", "Si", "Si", "Si", "N", "N", "N", "N", "N", "N", "N", "N", "Si", "Si", "Si", "Si", "Si", "Si", "N", "N", "N", "N", "N", "N", "N", "N", "Si", "Si", "Si", "Si", "Si", "Si", "N", "N", "N", "N", "N", "N", "N", "N", "Si", "Si", "Si", "Si", "Si", "Si", "N", "N", "N", "N", "N", "N", "N", "N"], "cell": [[11.4032, 6.5836, 0.0], [11.4032, -6.5836, 2.9051], [7.6021, 0.0, -11.6204]], "positions": [[-2.35, 5.52, 2.16], [5.41, 1.51, 0.73], [3.62, 3.91, 0.73], [0.28, 2.86, 2.18], [1.31, 5.28, 2.18], [2.43, 1.17, 0.73], [-2.31, 4.55, 0.68], [3.82, 2.19, 0.73], [2.39, 0.21, 2.18], [1.36, 6.32, 0.75], [-3.5, 5.74, 0.93], [6.25, 1.95, 2.19], [2.83, 4.41, 2.18], [1.04, 2.22, 0.73], [5.98, 5.09, -6.56], [13.01, 1.48, -7.98], [11.22, 3.9, -7.98], [7.81, 2.68, -6.55], [8.97, 5.41, -6.55], [10.02, 1.17, -8.0], [7.56, 4.39, -6.62], [11.42, 2.18, -7.98], [9.97, 0.22, -6.54], [8.96, 6.32, -8.02], [5.01, 4.72, -7.98], [13.85, 1.95, -6.53], [10.38, 4.4, -6.54], [8.64, 2.22, -7.99], [6.01, 5.07, -3.64], [13.0, 1.51, -5.08], [11.19, 3.91, -5.08], [7.81, 2.68, -3.63], [8.98, 5.43, -3.63], [10.02, 1.16, -5.09], [7.6, 4.39, -3.65], [11.41, 2.19, -5.09], [9.99, 0.21, -3.64], [8.99, 6.36, -5.09], [5.16, 4.63, -5.1], [13.83, 1.96, -3.63], [10.39, 4.41, -3.63], [8.62, 2.19, -5.09], [6.03, 5.08, -0.73], [12.99, 1.51, -2.17], [11.19, 3.91, -2.18], [7.82, 2.69, -0.73], [9.0, 5.46, -0.72], [10.02, 1.16, -2.19], [7.62, 4.41, -0.72], [11.4, 2.2, -2.18], [9.99, 0.21, -0.74], [9.02, 6.38, -2.18], [5.19, 4.62, -2.18], [13.83, 1.96, -0.72], [10.39, 4.42, -0.73], [8.62, 2.19, -2.18], [6.02, 5.07, 2.18], [12.99, 1.51, 0.73], [11.19, 3.91, 0.72], [7.82, 2.68, 2.18], [9.0, 5.45, 2.17], [10.03, 1.16, 0.71], [7.62, 4.4, 2.18], [11.41, 2.2, 0.72], [10.04, 0.21, 2.17], [9.04, 6.43, 0.74], [5.2, 4.61, 0.72], [13.83, 1.92, 2.19], [10.38, 4.4, 2.17], [8.63, 2.18, 0.72], [13.62, 5.06, -6.53], [20.6, 1.47, -7.98], [18.79, 3.91, -8.0], [15.43, 2.68, -6.54], [16.6, 5.44, -6.55], [17.64, 1.18, -8.01], [15.21, 4.4, -6.54], [19.02, 2.19, -7.99], [17.67, 0.26, -6.51], [16.66, 6.4, -8.0], [12.79, 4.61, -7.98], [21.44, 1.92, -6.54], [17.98, 4.4, -6.54], [16.25, 2.21, -7.99], [13.61, 5.06, -3.63], [20.6, 1.47, -5.1], [18.79, 3.92, -5.09], [15.41, 2.67, -3.63], [16.58, 5.43, -3.63], [17.66, 1.2, -5.05], [15.2, 4.39, -3.63], [19.04, 2.21, -5.08], [17.6, 0.22, -3.63], [16.63, 6.38, -5.09], [12.78, 4.61, -5.08], [21.43, 1.92, -3.64], [17.98, 4.4, -3.63], [16.23, 2.18, -5.08], [13.61, 5.07, -0.72], [20.59, 1.5, -2.19], [18.79, 3.91, -2.18], [15.41, 2.67, -0.72], [16.59, 5.42, -0.73], [17.62, 1.16, -2.17], [15.2, 4.39, -0.73], [19.0, 2.19, -2.18], [17.59, 0.21, -0.72], [16.62, 6.38, -2.18], [12.78, 4.62, -2.18], [21.43, 1.96, -0.74], [17.99, 4.4, -0.73], [16.22, 2.18, -2.17], [13.6, 5.07, 2.18], [20.6, 1.52, 0.72], [18.78, 3.9, 0.73], [15.41, 2.66, 2.19], [16.56, 5.41, 2.17], [17.62, 1.16, 0.73], [15.17, 4.38, 2.18], [19.01, 2.19, 0.71], [17.61, 0.22, 2.19], [16.61, 6.37, 0.73], [12.77, 4.62, 0.72], [21.43, 1.99, 2.17], [17.9, 4.32, 2.13], [16.21, 2.16, 0.73], [21.18, 5.08, -6.54], [28.2, 1.59, -7.97], [26.3, 4.01, -7.97], [23.01, 2.66, -6.53], [24.12, 5.39, -6.51], [25.25, 1.18, -7.98], [22.74, 4.37, -6.53], [26.61, 2.26, -7.97], [25.21, 0.21, -6.54], [24.19, 6.34, -7.97], [20.35, 4.63, -8.0], [29.07, 2.1, -6.53], [25.38, 4.2, -6.46], [23.81, 2.16, -7.99], [21.2, 5.07, -3.64], [28.23, 1.55, -5.1], [26.28, 3.84, -5.05], [23.0, 2.65, -3.63], [24.16, 5.42, -3.61], [25.22, 1.14, -5.08], [22.78, 4.37, -3.63], [26.62, 2.16, -5.05], [25.2, 0.2, -3.62], [24.2, 6.36, -5.07], [20.36, 4.64, -5.09], [29.04, 1.98, -3.63], [25.53, 4.36, -3.59], [23.81, 2.14, -5.07], [21.21, 5.07, -0.74], [28.2, 1.52, -2.18], [26.39, 3.9, -2.16], [23.01, 2.67, -0.73], [24.18, 5.42, -0.72], [25.23, 1.15, -2.17], [22.8, 4.39, -0.72], [26.61, 2.19, -2.17], [25.2, 0.2, -0.72], [24.2, 6.37, -2.17], [20.37, 4.62, -2.19], [29.04, 1.97, -0.73], [25.59, 4.41, -0.71], [23.82, 2.16, -2.18], [21.28, 5.08, 2.12], [28.21, 1.52, 0.73], [26.41, 3.91, 0.73], [23.03, 2.66, 2.17], [24.21, 5.42, 2.18], [25.23, 1.15, 0.73], [22.84, 4.37, 2.19], [26.62, 2.19, 0.73], [25.19, 0.21, 2.18], [24.22, 6.37, 0.73], [20.38, 4.62, 0.72], [29.05, 1.97, 2.18], [25.62, 4.41, 2.19], [23.83, 2.17, 0.72]]}}, "run_times": ["r²SCAN relaxation of the crystal's own cell in VASP (14 atoms): 129 s on 16 vCPUs (Intel Xeon).", "r²SCAN relaxation in VASP (182 atoms): 429 s on 32 vCPUs (AMD EPYC).", "a leg of a r²SCAN trajectory in VASP, 6 runs (182 atoms): 1,556 to 3,682 s each on 32 vCPUs (AMD EPYC, Intel Xeon).", "r²SCAN relaxation after a trajectory, in VASP, 2 runs (182 atoms): 549 to 609 s each on 32 vCPUs (AMD EPYC).", "single points in VASP (r²SCAN, PBEsol, RPBE), 3 runs (182 atoms): 217 to 2,126 s each on 32 vCPUs (AMD EPYC).", "single point in VASP (r²SCAN), 4 runs (182 atoms): 254 to 684 s each on 32 vCPUs (AMD EPYC, Intel Xeon).", "single points in VASP (r²SCAN, HSE06), 3 runs (182 atoms): 1,101 to 1,336 s each on 32 vCPUs (AMD EPYC, Intel Xeon).", "r²SCAN single point in VASP, with Bader's charges by critic2 (182 atoms): 214 s on 32 vCPUs (AMD EPYC)."]}